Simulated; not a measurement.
{"formula": "TiRu3Be8", "space_group": "P3m1", "property": "relaxed structure and formation energy", "method": {"name": "r²SCAN", "program": "dft", "known_error": "On alloys and other crystals with few anions or none in our tests, it missed measured formation enthalpies by 0.05 eV per atom and volumes by 1.5% on average. Its competing phases and elements may have used any of our builds. Put on one zero, their energies agreed within 0.13 meV per atom in nine of ten, but about one magnetic run in fifty ended in another state."}, "notes": ["A learned potential took the relaxation's first steps, and DFT finished it. No distortion of lower symmetry was looked for, except any that an order of spins or orbitals brings, so the crystal may be unstable against one.", "The hull is built from a list of measured and predicted phases of these elements, in the same method. Most of those were relaxed by a learned potential and then loosely by DFT, which in a few left the potential's cell as it was.", "In our tests the cohesive energies of 22 transition metals missed by 0.4 eV per atom on average, and a compound carries its elements' errors in proportion.", "The states at the Fermi level are averaged over about 0.1 eV.", "A label such as Ru1 counts that element's sites, in the structure's order.", "The formation energy is relative to ω-Ti (lower in r²SCAN than its usual form), hcp Ru and hcp Be.", "Our list of phases has no other structure of this formula, so none was compared."], "structure": {"cell": {"a": 4.34, "c": 7.11}, "sites": [["Ti", "1a", 0, 0, 0], ["Ru", "1a", 0, 0, 0.363], ["Ru", "1b", "1/3", "2/3", 0.4972], ["Ru", "1b", "1/3", "2/3", 0.8778], ["Be", "1c", "2/3", "1/3", 0.4335], ["Be", "1c", "2/3", "1/3", 0.931], ["Be", "3d", 0.4961, 0.5039, 0.1924], ["Be", "3d", 0.8347, 0.1653, 0.6775]], "relaxed_in": "r²SCAN", "before_relaxation": {"source": "a calculated one from the Alexandria database", "space_group": "P3m1", "cell": {"a": 4.36, "c": 7.144}, "sites": [["Ti", "1a", 0, 0, 0], ["Ru", "1a", 0, 0, 0.3613], ["Ru", "1b", "1/3", "2/3", 0.4974], ["Ru", "1b", "1/3", "2/3", 0.8776], ["Be", "1c", "2/3", "1/3", 0.4328], ["Be", "1c", "2/3", "1/3", 0.9303], ["Be", "3d", 0.4966, 0.5034, 0.1912], ["Be", "3d", 0.8342, 0.1658, 0.6773]]}}, "values": {"formation_energy_eV_per_atom": -0.458, "energy_above_hull_meV_per_atom": 43, "cohesive_energy_eV_per_atom": 4.96, "band_gap_eV": 0.0, "states_at_fermi_level_per_eV_per_atom": 0.39, "unenhanced_sommerfeld_coefficient_mJ_per_K2_per_mol_of_atoms": 0.93, "density_g_per_cm3": 6.06, "volume_Å3_per_atom": 9.67, "magnetic_order": "none", "dimensions_of_bonding": 3, "is_polar": true, "nearest_neighbours_Å": {"Be–Be": 2.12, "Ru–Be": 2.49, "Ti–Be": 2.55}, "neighbours": {"Ti": "12 Be (3 at 2.55, 6 at 2.57 and 3 at 2.61 Å) and 4 Ru (1 at 2.58 and 3 at 2.65 Å)", "Ru1": "12 Be (6 at 2.49 and 6 at 2.56 Å), 1 Ti at 2.58 Å and 3 Ru at 2.68 Å", "Ru2": "12 Be (3 at 2.49, 6 at 2.52 and 3 at 2.55 Å) and 4 Ru (3 at 2.68 and 1 at 2.71 Å)", "Ru3": "12 Be (3 at 2.53, 3 at 2.55 and 6 at 2.60 Å), 3 Ti at 2.65 Å and 1 Ru at 2.71 Å", "Be1": "6 Be (3 at 2.14 and 3 at 2.15 Å) and 6 Ru (3 at 2.55 and 3 at 2.56 Å) [icosahedron]", "Be2": "6 Be (3 at 2.20 and 3 at 2.26 Å), 3 Ru at 2.53 Å and 3 Ti at 2.55 Å [icosahedron]", "Be3": "6 Be at 2.12 to 2.26 Å, 4 Ru (3 at 2.49 and 1 at 2.55 Å) and 2 Ti at 2.57 Å [icosahedron]", "Be4": "6 Be (3 at 2.15, 2 at 2.19 and 1 at 2.20 Å), 5 Ru (2 at 2.52, 1 at 2.56 and 2 at 2.60 Å) and 1 Ti at 2.61 Å [icosahedron]"}, "lowest_mixture_of_other_formulas": [{"formula": "RuBe2", "space_group": "P-62m", "share_of_atoms": 0.5, "formation_energy_eV_per_atom": -0.432, "structure_is_from": "our own calculations"}, {"formula": "TiRuBe4", "space_group": "F-43m", "share_of_atoms": 0.5, "formation_energy_eV_per_atom": -0.571, "structure_is_from": "OQMD"}], "energy_above_that_mixture_meV_per_atom": 43}, "notes_on_the_results": {"notes": ["The relaxed crystal is itself among the listed phases, one from Alexandria.", "No lower state came from starting with parallel or opposed spins."]}, "run_times": {"relaxation_and_ground_state": ["The learned potential PET-MAD, first guess at the structure, which DFT may not use (12 atoms): 13 s on 4 vCPUs (AMD EPYC).", "r²SCAN single point, 11 runs: from 6 s (12 atoms, 8×8×8 k-mesh, light settings) to 28 s (24 atoms, 192 k-points, spin-polarised, light settings) on 4 vCPUs, summing to 3.1 min.", "r²SCAN single point (24 atoms, 256 k-points, spin-polarised, light settings): 35 s on 16 vCPUs (Intel Xeon).", "r²SCAN single point (24 atoms, 256 k-points, spin-polarised, light settings): 4 s on one H100 GPU.", "r²SCAN relaxation (12 atoms, 450 k-points, 6 steps): 12 s on 4 vCPUs (AMD EPYC 9R45).", "r²SCAN single point with band energies (12 atoms, 450 k-points, bands at 254 k-points): 31 s on 4 vCPUs (Intel Xeon 6975P-C).", "Together these used 25 vCPU-minutes and 4 s of an H100."]}}